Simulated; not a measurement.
{"material": "amorphous Hf₄₆Si₃₆Zr₁₈ oxide", "family": "amorphous high-κ oxides", "design": {"base": "Hf", "second": "Si", "second_percent": 36, "third": "Zr", "third_percent": 18, "fourth": null, "fourth_percent": 0, "nitrogen": 0}, "nominal_atomic_percent": {"Hf": 15.33, "O": 66.67, "Si": 12.0, "Zr": 6.0}, "method": "One cell of this glass, which learned potentials quenched from the melt and DFT then relaxed. One cell's values scatter about the glass's. Springs kept the hot anions from pairing. So fast a quench leaves more disorder than a real glass has, and the composition may really crystallise or unmix. VASP then calculated the cells in r²SCAN+rVV10 at one k-point, without spin. A cell counts as relaxed if no force is over 0.15 eV/Å. A learned potential proposes how the ions follow a strain or a field, and directions in which it slides are pinned. That can leave one cell's modulus a fifth too high. The moduli are Voigt's averages, an upper bound. Neighbours are counted within 1.32 times the cation's usual distance to its three nearest anions, and their means are over the cations. The mean bond length averages each kind of bond's median. The formation energy is from the elements' crystals and molecules, whose runs had their own cutoff and k-meshes, with no correction. The electrons' responses are plain r²SCAN's. The spectrum is of independent electrons on a finer mesh, with the empty bands raised by HSE06's shift. Tauc's line is fitted where α is 30,000 to 200,000 per cm, and no gap is given where it ends well below the cells' lowest transitions. The index is at 633 nm, from ε∞ in a finite field, with that spectrum's dispersion.", "check_against_measurements": {"summary": "Against measurements on dense films and bulk glasses of oxides and oxynitrides, this method's mean error, and its root-mean-square error in a change, were: density 1% low and 5% (45 cases); Young's modulus 18% low and 21% (29 cases); index 1% high and 3% (34 cases); dielectric constant κ 3% low and 37% (76 cases); Tauc gap 13% low and 23% (31 cases, and 1 with no value). Over amorphous materials of all sorts, they were 1% high and 2% for 50 bond lengths, and 1% high and 13% for 53 coordination numbers. No formation energy or thermal conductivity was compared.", "properties": {"density": {"bar": "met", "least_change_taken_as_resolved": "12%"}, "Young's modulus": {"bar": "missed, with an error in a change of 21% (23% among films), against a bar of 11% and 64% for predicting no change", "least_change_taken_as_resolved": "26%"}, "refractive index": {"bar": "missed, with an error in a change of 4.1% among films, against a bar of 3.5% and 19% for predicting no change", "least_change_taken_as_resolved": "7%"}, "dielectric constant κ": {"bar": "missed, with an error in a change of 37% (45% among films), against a bar of 15% and 90% for predicting no change", "least_change_taken_as_resolved": "57%"}, "Tauc gap": {"bar": "missed, with an error in a change of 23%, against a bar of 9% and 39% for predicting no change", "least_change_taken_as_resolved": "26%"}, "mean bond length": {"bar": "missed, with an error in a change of 2.7% among films, against a bar of 2% and 22% for predicting no change", "least_change_taken_as_resolved": "4%"}, "mean coordination number": {"bar": "missed, with an error in a change of 13% (15% among films), against a bar of 10% and 69% for predicting no change", "least_change_taken_as_resolved": "17%"}}}, "atoms_in_the_cell": {"Hf": 15, "O": 66, "Si": 12, "Zr": 6}, "density_g_per_cm3": 6.065, "youngs_modulus_gpa": 110.984, "mean_coordination": 5.545, "mean_bond_length_angstrom": 1.992, "formation_energy_ev_per_atom": -3.405, "static_dielectric_constant": 12.351, "refractive_index": 1.887, "tauc_gap_ev": 5.682, "bulk_modulus_gpa": 97.408, "shear_modulus_gpa": 42.357, "electronic_dielectric_constant": 3.476, "hse06_gap_between_levels_at_gamma_ev": 5.641, "failures": [], "structure_from_the_learned_potential": {"cubic_cell_side_angstrom": 10.82, "positions_angstrom": {"Hf": [[5.607, 0.176, 9.121], [0.506, 7.201, 9.592], [0.523, 1.134, 1.142], [8.171, 1.555, 0.924], [5.024, 6.109, 6.282], [5.5, 5.043, 9.187], [7.934, 7.816, 8.951], [6.445, 6.671, 1.006], [9.406, 9.225, 0.815], [8.005, 4.89, 7.082], [2.187, 6.247, 4.372], [5.151, 2.908, 0.834], [9.141, 4.499, 10.388], [3.648, 2.646, 8.081], [2.511, 8.668, 7.128]], "O": [[6.22, 1.444, 10.681], [3.202, 2.3, 4.792], [0.956, 1.773, 2.976], [10.434, 0.081, 4.888], [1.896, 4.307, 3.618], [7.616, 10.358, 1.408], [6.638, 4.854, 5.594], [3.944, 4.966, 4.862], [5.826, 4.804, 0.466], [7.618, 0.626, 8.604], [0.161, 2.771, 5.305], [8.592, 2.519, 9.91], [9.712, 3.084, 1.194], [9.101, 1.334, 2.879], [9.637, 0.998, 7.536], [2.88, 6.735, 2.647], [3.897, 1.236, 1.364], [9.718, 0.419, 0.167], [4.156, 9.511, 7.909], [8.657, 9.112, 7.538], [10.573, 10.168, 2.306], [6.834, 2.755, 1.98], [6.171, 5.748, 2.976], [2.075, 3.945, 8.771], [4.269, 7.148, 0.556], [2.767, 4.965, 0.475], [5.958, 2.123, 4.891], [0.328, 5.018, 10.249], [5.27, 1.374, 7.379], [8.351, 9.736, 3.759], [9.648, 3.545, 8.036], [8.389, 5.607, 1.218], [6.172, 6.865, 9.848], [7.824, 8.043, 0.228], [1.245, 5.283, 6.237], [4.802, 4.176, 7.401], [3.286, 7.3, 5.777], [2.84, 10.716, 4.004], [2.353, 8.107, 9.092], [6.579, 8.177, 2.632], [3.621, 1.056, 9.469], [4.453, 3.396, 9.805], [0.554, 7.296, 4.87], [8.541, 3.659, 4.113], [6.034, 7.435, 5.119], [7.422, 0.27, 6.124], [4.339, 6.533, 8.177], [6.355, 9.186, 9.044], [7.554, 2.688, 7.1], [7.404, 4.493, 9.07], [1.994, 2.067, 7.042], [9.555, 5.826, 6.342], [0.592, 7.473, 7.493], [10.075, 8.671, 9.857], [4.437, 3.295, 2.858], [1.687, 10.248, 6.487], [9.959, 7.636, 1.849], [8.407, 6.683, 3.75], [5.78, 10.575, 3.345], [4.462, 9.936, 10.692], [10.48, 5.248, 2.875], [6.922, 6.511, 7.52], [1.518, 7.227, 0.474], [1.867, 10.695, 0.404], [1.461, 2.649, 0.159], [9.29, 6.258, 9.211]], "Si": [[3.327, 3.709, 4.015], [2.824, 6.538, 1.06], [9.366, 6.304, 2.458], [8.449, 10.659, 7.343], [7.036, 9.777, 2.818], [8.662, 2.111, 8.317], [3.361, 0.293, 0.092], [1.701, 4.104, 10.38], [0.145, 6.561, 6.237], [6.521, 1.617, 6.317], [6.822, 7.0, 3.833], [9.647, 10.737, 3.529]], "Zr": [[4.254, 0.998, 3.466], [0.633, 3.532, 7.038], [4.469, 8.166, 9.46], [10.376, 3.283, 3.329], [1.435, 0.892, 5.178], [6.685, 3.802, 3.813]]}}, "structure_relaxed_by_dft": {"cubic_cell_side_angstrom": 10.813, "positions_angstrom": {"Hf": [[5.606, 0.167, 9.114], [0.508, 7.209, 9.595], [0.508, 1.151, 1.137], [8.148, 1.55, 0.923], [5.01, 6.11, 6.285], [5.512, 5.038, 9.177], [7.922, 7.799, 8.947], [6.446, 6.665, 1.009], [9.395, 9.228, 0.808], [7.993, 4.865, 7.063], [2.178, 6.252, 4.378], [5.143, 2.917, 0.829], [9.145, 4.491, 10.379], [3.658, 2.643, 8.072], [2.516, 8.662, 7.136]], "O": [[6.216, 1.453, 10.668], [3.198, 2.295, 4.791], [0.956, 1.77, 2.971], [10.417, 0.079, 4.896], [1.883, 4.304, 3.617], [7.589, 10.358, 1.397], [6.62, 4.852, 5.577], [3.923, 4.962, 4.875], [5.839, 4.8, 0.457], [7.615, 0.617, 8.589], [0.158, 2.772, 5.315], [8.593, 2.509, 9.907], [9.732, 3.068, 1.189], [9.082, 1.337, 2.882], [9.64, 0.991, 7.532], [2.898, 6.718, 2.655], [3.889, 1.241, 1.349], [9.7, 0.418, 0.165], [4.165, 9.504, 7.905], [8.656, 9.088, 7.531], [10.561, 10.173, 2.299], [6.834, 2.773, 1.97], [6.164, 5.744, 2.973], [2.093, 3.959, 8.76], [4.281, 7.141, 0.564], [2.781, 4.965, 0.48], [5.957, 2.119, 4.882], [0.337, 5.011, 10.246], [5.268, 1.367, 7.373], [8.342, 9.722, 3.74], [9.634, 3.538, 8.024], [8.394, 5.6, 1.219], [6.173, 6.861, 9.842], [7.816, 8.039, 0.229], [1.231, 5.29, 6.215], [4.824, 4.17, 7.393], [3.29, 7.303, 5.777], [2.821, 10.702, 4.004], [2.365, 8.105, 9.1], [6.567, 8.169, 2.624], [3.619, 1.052, 9.448], [4.447, 3.395, 9.796], [0.544, 7.309, 4.866], [8.548, 3.667, 4.136], [6.033, 7.434, 5.125], [7.42, 0.257, 6.115], [4.325, 6.519, 8.181], [6.358, 9.172, 9.038], [7.546, 2.679, 7.087], [7.423, 4.486, 9.062], [1.996, 2.082, 7.039], [9.534, 5.839, 6.349], [0.603, 7.46, 7.499], [10.074, 8.684, 9.844], [4.428, 3.294, 2.853], [1.687, 10.253, 6.513], [9.959, 7.639, 1.836], [8.399, 6.683, 3.736], [5.763, 10.567, 3.347], [4.459, 9.934, 10.68], [10.483, 5.252, 2.88], [6.896, 6.471, 7.53], [1.52, 7.227, 0.481], [1.849, 10.691, 0.394], [1.485, 2.648, 0.152], [9.293, 6.259, 9.231]], "Si": [[3.318, 3.707, 4.015], [2.831, 6.539, 1.068], [9.367, 6.306, 2.451], [8.459, 10.638, 7.328], [7.017, 9.773, 2.811], [8.654, 2.102, 8.313], [3.345, 0.294, 0.082], [1.717, 4.107, 10.369], [0.13, 6.572, 6.232], [6.514, 1.603, 6.305], [6.813, 6.997, 3.834], [9.636, 10.731, 3.529]], "Zr": [[4.232, 0.991, 3.452], [0.639, 3.542, 7.041], [4.472, 8.156, 9.465], [10.383, 3.289, 3.339], [1.429, 0.888, 5.192], [6.689, 3.796, 3.809]]}}, "run_times": ["melt and quench on the learned potential PET-MAD-S 1.6 (with VASP's single points, to correct its pressure), 6 runs (99 to 102 atoms): 6,435 to 7,850 s each on 4 vCPUs (AMD EPYC).", "r²SCAN+rVV10 relaxation in VASP, 6 runs (99 to 102 atoms): 323 to 2,052 s each on 16 vCPUs (AMD EPYC, Intel Xeon).", "r²SCAN response to a field in VASP, 4 runs (99 to 102 atoms): 1,899 to 3,934 s each on 16 vCPUs (AMD EPYC).", "r²SCAN+rVV10 force constants in VASP, 4 runs (99 to 102 atoms): 661 to 867 s each on 16 vCPUs (AMD EPYC).", "r²SCAN+rVV10 elastic constants in VASP, 6 runs (99 to 102 atoms): 770 to 1,209 s each on 16 vCPUs (AMD EPYC, Intel Xeon).", "HSE06 levels in VASP, 4 runs (99 to 102 atoms): 173 to 305 s each on 16 vCPUs (AMD EPYC, Intel Xeon).", "r²SCAN optical spectrum in VASP, 4 runs (99 to 102 atoms): 730 to 966 s each on 16 vCPUs (AMD EPYC)."]}